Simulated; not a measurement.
{"formula": "Li2PbUCl8", "space_group": "P-1", "property": "effective masses", "method": {"name": "r²SCAN+U without spin–orbit coupling or phonons, as the bare bands' conductivity masses, averaged over each edge's carriers at 300 K", "program": "The DFT code and BoltzTraP2 26.3.1"}, "notes": ["A carrier's mass is the harmonic mean over directions.", "The distance to the next band is the least at one k-point, among the states within 0.1 eV of the edge.", "A density-of-states mass is that of one band with both spins which would hold as many carriers.", "The moments are held in their order, which a real crystal may have lost at 300 K. Another order, even of nearly the same energy, can halve or double a heavy mass.", "Values are capped at 50 mₑ. A heavier mass is only rough, and the interpolation's noise can make it far too light.", "These masses can depend strongly on the U, and with the same U two codes differed by a quarter in one of our tests. Real carriers in such a crystal may hop as small polarons, which are left out.", "In reality an actinide's 5f bands are much changed by spin–orbit coupling and by correlation, which are left out, so the figures for any edge that is made of them are only a rough guide.", "Coordinates of k are in the reciprocal axes of the conventional cell.", "The remaining notes are on the crystal's structure and ground state.", "The ground state's moments on uranium are the spins alone, without the orbital moments that spin–orbit coupling brings. The real moments on uranium, and their order, may be quite different, or they may vanish.", "In our tests on UO₂, CeO₂ and CeF₃, the gap in r²SCAN+U was about 1 to 3 eV too narrow (against the measured gaps in Chen and Kaltsoyannis, J. Phys. Chem. C 126, 11426, 2022; Lukens et al., Chemical Science, 2023; and Itoh et al., Journal of Luminescence, 2009).", "r²SCAN+U can choose the wrong magnetic order, or give one to a crystal that really has none."], "caution": "Some of these results are doubtful; see the notes after them.", "values": {"electron_mass_mₑ": 46, "electron_masses_by_direction_mₑ": {"at 6° from c": 21, "at 14° from the normal to the ac plane": "over 50", "at 2° from the normal to the bc plane": "over 50"}, "electron_density_of_states_mass_mₑ": 11, "effective_density_of_conduction_states_at_300_K_per_cm3": 9.7e+20, "conduction_bottom_at": "Γ", "distance_to_the_next_conduction_band_of_its_spin_eV": 0.37, "distance_to_the_conduction_bottom_of_the_other_spin_eV": 1.0, "hole_mass_mₑ": 8.0, "hole_masses_by_direction_mₑ": {"at 4° from c": 3.2, "at 23° from [110]": 30, "at 18° from [1−10]": 32}, "hole_density_of_states_mass_mₑ": 4.5, "effective_density_of_valence_states_at_300_K_per_cm3": 2.4e+20, "valence_top_at": "zone-boundary point k = (0, 0, 0.5)", "distance_to_the_next_valence_band_of_its_spin_eV": 0.02, "distance_to_the_valence_top_of_the_other_spin_eV": 0.55}, "structure": {"cell": {"a": 6.455, "b": 6.683, "c": 8.591, "alpha": 107.83, "beta": 90.32, "gamma": 100.57}, "sites": [["Li", "2i", 0.4556, 0.6387, 0.1717], ["Pb", "1a", 0, 0, 0], ["U", "1b", 0, 0, 0.5], ["Cl", "2i", 0.115, 0.7714, 0.6727], ["Cl", "2i", 0.1144, 0.753, 0.2106], ["Cl", "2i", 0.3712, 0.2475, 0.5605], ["Cl", "2i", 0.4063, 0.2667, 0.0528]], "relaxed_in": "r²SCAN+U (U = 1 eV on uranium)", "starting_structure": "a calculated one from the Alexandria database"}, "ground_state": {"method": "r²SCAN+U", "program": "dft", "energy_above_hull_meV_per_atom": 34, "magnetic_order": "ferromagnetic", "kind_of_order_is_decided_in_this_method": false}, "notes_on_the_results": {"notes": ["Electrons, whose edge lies at Γ: 20.9 mₑ at 6° from c, 71 at 14° from the normal to the ac plane and 370 at 2° from the normal to the bc plane, with a harmonic mean of 46.3. Their density-of-states mass, that of one band with both spins which would hold as many carriers as all their valleys do, is 11.4 mₑ. At the edge's own wavevector, the next band of its spin lies 0.47 eV higher. Among the states within 0.1 eV of the edge, that vertical distance falls to about 0.37 eV. The other spin's edge lies about 1.00 eV higher.", "HSE06 puts the conduction bottom at zone-boundary point k = (0.5, 0, 0), so the electrons' masses may differ from these.", "The gap of these bands, 1.77 eV, is well under HSE06's, 3.13, so their edges may be other states than the real ones, or have other shapes.", "The remaining notes are on the crystal's structure and ground state.", "The magnetic order is undecided, since the lowest states are too close to rank with confidence."], "on_the_method": {"known_error": "We have no test on magnets or on bands as narrow as its electrons' and holes', whose masses depend strongly on the functional and the U, and whose real carriers often hop as small polarons."}}, "run_times": {"this_property": ["r²SCAN+U single point with band energies, 5 runs (12 atoms, 120 k-points, spin-polarised): from 23 s (bands at 20 k-points) to 91 s (bands at 320 k-points) on 16 vCPUs, summing to 4.8 min.", "BoltzTraP2, band interpolation and Boltzmann transport (12 atoms, 5 bands, 355 irreducible k-points): 5 s on 4 vCPUs (Intel Xeon).", "Together these used 77 vCPU-minutes."]}}